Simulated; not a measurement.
{"formula": "Ba2FePtO6", "space_group": "Fm-3m", "property": "Bader charges", "method": {"name": "r²SCAN+U (U = 2.5 eV on Fe), with Bader's analysis of the density", "program": "our DFT code", "known_error": "In our tests on over 100 crystals, our DFT code's and VASP's mean charges of an element differed by 0.01 e in the median, and by about 0.3 e at most, in perchlorates, where our DFT code's match a calculation with all the electrons."}, "notes": ["A Bader charge is not an oxidation state: in a salt it's usually smaller, and in an alloy it also counts how the atoms share the space.", "Our own script averages the atoms' charges, and gives any maximum of the density on a bond between two like atoms of a non-metal or metalloid to those atoms.", "Electrons between the atoms, as in an electride, count as an atom's unless the density has a maximum there.", "The values leave out spin–orbit coupling.", "The remaining notes are on the crystal's structure and ground state.", "The magnetic orders were compared without spin–orbit coupling, which is strong on Pt, and can change which is lowest.", "r²SCAN+U can choose the wrong magnetic order, or give one to a crystal that really has none."], "caution": "The crystal's structure or ground state is in some doubt; see the notes after the results.", "values": {"mean_charges_e": {"Ba": 1.59, "Fe": 1.92, "Pt": 1.76, "O": -1.14}, "mean_basin_volumes_Å3": {"Ba": 20.6, "Fe": 7.5, "Pt": 11.5, "O": 11.7}}, "structure": {"cell": {"a": 8.051}, "sites": [["Ba", "8c", 0.25, 0.25, 0.25], ["Fe", "4a", 0, 0, 0], ["Pt", "4b", 0.5, 0.5, 0.5], ["O", "24e", 0.2515, 0, 0]], "relaxed_in": "r²SCAN+U (U = 2.5 eV on Fe)", "starting_structure": "a calculated one from the Alexandria database"}, "ground_state": {"method": "r²SCAN+U", "program": "our DFT code", "energy_above_hull_meV_per_atom": 18, "magnetic_order": "ferromagnetic"}, "notes_on_the_results": {"notes": ["The remaining notes are on the crystal's structure and ground state.", "Another structure of this formula, one from Alexandria in space group R-3m, lies 8 meV per atom below the crystal.", "The Pt ions lie on a symmetry axis and, by a rough count from the net moment, may have their d level partly filled. Uniform strains that split it led to no clearly lower state, but no run started from a Jahn–Teller distortion that alternates from ion to ion. So r²SCAN+U could have missed a gap that needs such a distortion, or an order of the orbitals or charges.", "The crystal comes out as a metal with its U, which suits insulators: a U favours moments, and an order of charges or orbitals that would open a gap can be missed."]}, "run_times": {"this_property": ["Our DFT code, r²SCAN+U single point with Bader charges (10 atoms, 864 k-points, spin-polarised): 37 s on 4 vCPUs (AMD EPYC)."]}}